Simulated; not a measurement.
{"material": "amorphous SiO₂/largely crystalline HfO₂ with an oxide layer of W, at 3.6×10¹⁴ cations/cm²", "family": "thinner and thicker dipole layers between amorphous silica and largely crystalline hafnia", "design": {"dopant": "W", "codopant": null, "share": 50, "cations": 4}, "added_cations_1e14_per_cm2": {"W": 3.63}, "method": "Learned potentials made this structure. NEP89 quenched the two films, and PET-MAD relaxed them, and then, with every mass set to 25 u, melted the middle of the stack at 5000 K, held it at 3200 K for 4.5 ps, cooled it to 1400 K in 9 ps and then to 100 K, and relaxed it. r²SCAN at 500 eV (PAW, Γ point, dipole correction) then relaxed it for up to 12 steps, towards 0.12 eV/Å. Atoms tagged 0 stayed where the potentials put them, and those tagged 2 moved as one body. The undoped stacks' and crystalline oxides' values were calculated beforehand in the DFT code, with the same PAW files. A threshold shift is the vacuum step of a blank, which is the same stack with a layer of HfO₂, less this stack's. The blank's layer has as many cations as this one. What HSE06 adds to the blank is taken from a blank with eight. No cell was tested for whether bonds still join the silica to the hafnia.", "check_against_measurements": "At this dose the method failed its check. With La, Al and Y, mean shifts from the blank were 0.165 V off, where predicting no shift gives 0.166, though the three came out in the measured order. From the stack with no layer, which wasn't the check's zero, they were 0.05 V off. The measured values were interpolated or scaled from other doses, and the other elements and quantities are unchecked at this one. No measured shift was compared for W.", "limits": "There is no silicon channel, gate metal or fixed charge, and the layer was put at the interface by hand. The potentials have no explicit long-range electrostatics. PET-MAD's energies favour large dipoles more than r²SCAN's do, so it probably exaggerates differences between layers. The slab's free faces can set its gap. The melt's height is fixed by an assumed volume for each oxide, which the added thickness mostly repeats.", "note": "This is one small glass. Its step scatters from glass to glass by 0.6 to 1.2 V, depending on the layer, so only the mean of many is a prediction. A state's shares are as the DFT code divides it among the atoms, and another division would give other shares.", "zero_of_the_shifts": "The blank only adds HfO₂ to HfO₂, which should shift nothing, yet its vacuum step lies 0.21 ± 0.05 V from that of the stack with no layer, for an unknown cause. So the zero of these shifts is unsure by about that much, and those from the blank were mostly more negative than the measured ones. This layer's mean shift is negative from the blank and positive from the stack with no layer, so the calculation doesn't show which way it moves a threshold.", "threshold_shift_of_all_cells_V": {"mean": -0.189, "standard_error": 0.075, "cells": 126, "mean_from_the_stack_with_no_layer": 0.023}, "r2SCAN": {"vacuum_step_hafnia_less_silica_eV": -0.737, "slab_gap_eV": 2.879, "highest_filled_state_shares": {"O": 0.96, "Si": 0.0, "Hf": 0.04, "W": 0.0}, "lowest_empty_state_shares": {"O": 0.4, "Si": 0.02, "Hf": 0.03, "W": 0.55}, "threshold_shift_V": -0.878, "largest_force_left_eV_per_angstrom": 0.059, "dopants": {"W": {"effective_coordination_number": 4.24, "oxygen_bond_angstrom": 1.806, "share_of_its_oxygens_on_Si": 0.44, "share_of_its_oxygens_on_Hf": 0.44}}, "Si_O_Si_bridges": 41, "oxygens_on_one_Si": 14, "O_O_bonds": 0}, "structure_from_the_learned_potentials": {"cell_angstrom": [10.5, 10.5, 29.0], "elements": "O O Si O O O O Si O O O Si O O O Si O Si Si O O O O O O O Si O Si Si O O O Si O O Si O Si O Si O O O O Si O O Si O Si O O O O Si O O Si O O Si Si O O Si Si O Si Si O O O O Hf O O O O O O O O O Hf Hf O Hf Hf O O Hf O Hf O O O Hf O Hf Hf O O O O O O Hf Hf O O O Hf Hf O O Hf O Hf O O Hf O O O Hf O O O O Hf Hf O Hf O O O Hf O O O O Hf Hf O O O W W W O O O O O W O O O O", "tags": "1000100110000110010010110010011010101111100110011111001110000100111100112212111222122212111221121121212122212211121212112222122111122211211121211111111111111111", "positions_angstrom": [[6.36, 9.031, 10.168], [10.329, 9.98, 5.701], [3.38, 1.358, 6.404], [6.757, 5.049, 8.598], [1.052, 9.672, 10.004], [6.169, 8.656, 5.901], [4.841, 9.188, 8.083], [8.893, 8.698, 13.907], [0.09, 3.595, 16.897], [3.032, 5.545, 5.476], [8.821, 7.913, 5.777], [7.364, 7.682, 6.444], [7.902, 3.769, 6.629], [7.954, 6.941, 10.318], [2.868, 1.367, 10.403], [0.332, 0.782, 6.52], [10.494, 8.426, 7.81], [4.119, 1.957, 9.434], [10.331, 9.633, 8.899], [9.469, 2.91, 8.625], [8.719, 4.524, 10.455], [4.723, 3.605, 9.225], [6.162, 5.162, 10.996], [5.336, 0.892, 9.689], [10.488, 4.592, 6.921], [1.016, 7.548, 5.51], [10.034, 3.738, 9.928], [3.54, 8.05, 6.138], [9.413, 3.357, 7.065], [1.326, 8.686, 13.062], [0.244, 3.123, 13.838], [0.295, 0.471, 8.123], [0.215, 2.938, 11.19], [10.304, 8.426, 6.179], [10.181, 8.517, 12.945], [1.853, 0.997, 6.084], [2.683, 6.002, 12.101], [3.704, 9.434, 10.424], [2.356, 10.306, 10.768], [5.235, 0.676, 13.196], [1.17, 3.332, 12.464], [9.912, 2.078, 6.197], [6.963, 6.157, 6.141], [3.923, 6.054, 13.14], [0.745, 4.7, 9.387], [3.625, 4.202, 6.242], [1.872, 6.428, 7.642], [1.518, 4.916, 12.398], [7.684, 8.339, 9.552], [1.975, 7.448, 12.188], [4.759, 4.402, 10.747], [4.748, 3.439, 12.123], [3.558, 1.579, 8.011], [3.666, 2.724, 5.553], [2.503, 2.526, 12.799], [5.05, 9.774, 9.582], [1.924, 10.039, 12.331], [4.324, 0.111, 5.937], [2.386, 6.914, 6.158], [5.187, 4.408, 6.61], [7.48, 7.823, 8.044], [3.788, 0.554, 16.057], [4.714, 9.126, 6.482], [2.556, 3.998, 7.466], [1.672, 8.711, 14.648], [7.435, 5.425, 10.037], [4.653, 6.751, 14.37], [3.48, 5.428, 10.774], [6.7, 4.818, 6.987], [1.29, 4.928, 7.878], [3.272, 1.608, 14.987], [8.9, 9.427, 9.623], [6.388, 5.762, 23.46], [1.137, 8.516, 21.699], [4.585, 3.195, 19.479], [1.129, 5.789, 21.508], [0.812, 2.098, 19.049], [7.339, 4.419, 17.39], [4.349, 8.784, 18.007], [4.641, 8.518, 21.687], [4.64, 0.543, 21.502], [6.388, 0.512, 23.455], [10.229, 9.542, 19.791], [2.885, 5.764, 23.453], [9.89, 9.636, 21.996], [8.136, 1.799, 23.092], [2.839, 4.128, 19.885], [8.136, 7.048, 23.089], [1.006, 3.982, 18.925], [5.046, 0.899, 16.98], [5.732, 5.851, 15.184], [4.637, 1.801, 23.086], [4.636, 3.267, 21.697], [4.792, 0.098, 18.97], [4.802, 6.077, 18.059], [9.887, 8.201, 23.524], [8.643, 4.687, 15.041], [8.143, 8.424, 19.336], [6.385, 8.204, 23.511], [2.61, 8.58, 16.408], [4.637, 7.053, 23.081], [5.36, 8.055, 13.753], [6.385, 2.954, 23.52], [6.098, 1.854, 18.875], [1.133, 3.264, 21.696], [9.884, 5.759, 23.46], [8.143, 8.513, 21.699], [7.54, 6.063, 16.015], [9.882, 4.383, 21.989], [9.884, 2.952, 23.517], [8.013, 9.664, 17.702], [9.601, 7.035, 19.654], [4.673, 7.393, 19.483], [2.884, 4.384, 21.989], [1.971, 5.206, 17.612], [2.891, 8.203, 23.51], [1.352, 0.287, 19.0], [9.891, 0.511, 23.468], [7.933, 5.403, 19.256], [4.569, 3.519, 17.435], [2.885, 2.953, 23.516], [2.89, 9.636, 21.985], [8.143, 0.538, 21.511], [4.638, 5.788, 21.504], [6.862, 10.378, 15.416], [1.136, 1.8, 23.088], [2.892, 0.512, 23.453], [3.508, 4.189, 14.759], [7.574, 9.364, 13.144], [6.743, 7.044, 19.793], [6.367, 2.62, 16.994], [6.387, 4.385, 21.991], [8.134, 3.26, 21.696], [1.134, 7.05, 23.088], [0.754, 5.68, 15.135], [6.33, 4.331, 19.912], [8.135, 5.788, 21.507], [1.014, 7.702, 19.7], [2.802, 6.954, 19.842], [1.284, 8.353, 17.83], [1.133, 0.541, 21.507], [6.31, 9.533, 19.857], [6.394, 9.636, 21.986], [3.672, 5.191, 16.765], [2.556, 0.086, 17.024], [10.414, 0.337, 17.312], [8.056, 6.927, 17.704], [10.361, 4.234, 15.263], [4.165, 2.834, 13.85], [8.872, 0.172, 16.526], [3.444, 1.55, 19.252], [4.232, 9.697, 15.258], [5.664, 2.747, 14.909], [9.396, 9.9, 14.948], [8.355, 7.463, 14.786], [5.952, 9.818, 14.036], [3.564, 6.956, 15.591], [9.738, 4.448, 19.734], [8.238, 1.846, 16.482], [2.79, 9.648, 19.899]]}, "structure_after_r2SCAN": {"cell_angstrom": [10.5, 10.5, 29.0], "elements": "O O Si O O O O Si O O O Si O O O Si O Si Si O O O O O O O Si O Si Si O O O Si O O Si O Si O Si O O O O Si O O Si O Si O O O O Si O O Si O O Si Si O O Si Si O Si Si O O O O Hf O O O O O O O O O Hf Hf O Hf Hf O O Hf O Hf O O O Hf O Hf Hf O O O O O O Hf Hf O O O Hf Hf O O Hf O Hf O O Hf O O O Hf O O O O Hf Hf O Hf O O O Hf O O O O Hf Hf O O O W W W O O O O O W O O O O", "tags": "1000100110000110010010110010011010101111100110011111001110000100111100112212111222122212111221121121212122212211121212112222122111122211211121211111111111111111", "positions_angstrom": [[6.36, 9.036, 10.153], [10.329, 9.98, 5.701], [3.38, 1.358, 6.404], [6.757, 5.049, 8.598], [1.075, 9.658, 9.963], [6.169, 8.656, 5.901], [4.841, 9.188, 8.083], [8.788, 8.84, 13.62], [-0.087, 3.807, 16.708], [3.032, 5.545, 5.476], [8.821, 7.913, 5.777], [7.364, 7.682, 6.444], [7.902, 3.769, 6.629], [7.984, 6.966, 10.31], [2.875, 1.382, 10.356], [0.332, 0.782, 6.52], [10.494, 8.426, 7.81], [4.138, 1.974, 9.423], [10.331, 9.633, 8.899], [9.469, 2.91, 8.625], [8.679, 4.537, 10.451], [4.723, 3.605, 9.225], [6.094, 5.304, 10.938], [5.356, 0.905, 9.659], [10.488, 4.592, 6.921], [1.016, 7.548, 5.51], [9.996, 3.761, 9.911], [3.54, 8.05, 6.138], [9.413, 3.357, 7.065], [1.218, 8.724, 12.87], [0.249, 3.152, 13.734], [0.295, 0.471, 8.123], [0.164, 2.913, 11.124], [10.304, 8.426, 6.179], [10.078, 8.62, 12.671], [1.853, 0.997, 6.084], [2.581, 6.062, 11.899], [3.717, 9.454, 10.414], [2.366, 10.334, 10.718], [5.145, 0.804, 12.938], [1.138, 3.366, 12.352], [9.912, 2.078, 6.197], [6.963, 6.157, 6.141], [3.827, 6.15, 12.919], [0.709, 4.728, 9.375], [3.625, 4.202, 6.242], [1.872, 6.428, 7.642], [1.44, 4.956, 12.222], [7.688, 8.356, 9.546], [1.842, 7.492, 11.966], [4.719, 4.497, 10.656], [4.734, 3.522, 11.986], [3.558, 1.579, 8.011], [3.666, 2.724, 5.553], [2.493, 2.591, 12.601], [5.059, 9.789, 9.571], [1.903, 10.092, 12.263], [4.324, 0.111, 5.937], [2.386, 6.914, 6.158], [5.187, 4.408, 6.61], [7.48, 7.823, 8.044], [3.707, 0.629, 15.815], [4.714, 9.126, 6.482], [2.556, 3.998, 7.466], [1.532, 8.705, 14.449], [7.418, 5.467, 10.033], [4.589, 6.858, 14.117], [3.407, 5.48, 10.59], [6.7, 4.818, 6.987], [1.29, 4.928, 7.878], [3.184, 1.716, 14.789], [8.894, 9.452, 9.605], [6.279, 5.883, 23.144], [1.029, 8.637, 21.383], [4.476, 3.3, 19.194], [1.021, 5.909, 21.192], [0.726, 2.244, 18.728], [7.263, 4.54, 17.082], [4.253, 8.873, 17.728], [4.533, 8.639, 21.371], [4.531, 0.664, 21.186], [6.279, 0.633, 23.139], [10.106, 9.674, 19.484], [2.776, 5.884, 23.137], [9.782, 9.757, 21.68], [8.027, 1.92, 22.776], [2.746, 4.241, 19.586], [8.028, 7.169, 22.773], [0.896, 4.127, 18.662], [4.968, 0.984, 16.722], [5.676, 5.947, 14.894], [4.529, 1.922, 22.77], [4.528, 3.388, 21.381], [4.679, 0.201, 18.689], [4.717, 6.177, 17.79], [9.779, 8.322, 23.208], [8.584, 4.845, 14.708], [8.053, 8.545, 19.026], [6.277, 8.324, 23.195], [2.519, 8.655, 16.179], [4.529, 7.174, 22.765], [5.284, 8.159, 13.484], [6.277, 3.074, 23.204], [5.998, 1.956, 18.623], [1.025, 3.385, 21.38], [9.776, 5.88, 23.144], [8.035, 8.634, 21.383], [7.468, 6.182, 15.721], [9.774, 4.504, 21.673], [9.775, 3.072, 23.201], [7.946, 9.799, 17.397], [9.5, 7.151, 19.362], [4.585, 7.49, 19.206], [2.775, 4.505, 21.673], [1.894, 5.316, 17.336], [2.782, 8.324, 23.194], [1.233, 0.423, 18.725], [9.782, 0.632, 23.152], [7.832, 5.525, 18.953], [4.505, 3.627, 17.159], [2.776, 3.073, 23.2], [2.782, 9.756, 21.669], [8.034, 0.658, 21.195], [4.53, 5.909, 21.188], [6.769, 10.49, 15.146], [1.027, 1.92, 22.772], [2.783, 0.632, 23.137], [3.454, 4.285, 14.542], [7.473, 9.494, 12.851], [6.655, 7.162, 19.497], [6.306, 2.725, 16.762], [6.279, 4.505, 21.675], [8.025, 3.381, 21.38], [1.026, 7.171, 22.772], [0.717, 5.788, 14.887], [6.229, 4.445, 19.597], [8.026, 5.908, 21.191], [0.915, 7.815, 19.4], [2.698, 7.062, 19.534], [1.146, 8.438, 17.529], [1.024, 0.662, 21.191], [6.211, 9.645, 19.544], [6.285, 9.757, 21.67], [3.591, 5.29, 16.501], [2.474, 0.161, 16.768], [10.353, 0.453, 16.999], [7.963, 7.06, 17.404], [10.282, 4.372, 15.04], [4.123, 2.908, 13.677], [8.804, 0.303, 16.224], [3.332, 1.655, 18.958], [4.15, 9.802, 14.975], [5.625, 2.821, 14.709], [9.299, 10.066, 14.622], [8.254, 7.62, 14.516], [5.857, 9.932, 13.768], [3.523, 7.065, 15.349], [9.62, 4.56, 19.455], [8.176, 1.977, 16.196], [2.664, 9.749, 19.587]]}, "run_times": ["melt and quench of 2 cells with the learned potential PET-MAD, 64 runs (160 atoms): 2,167 to 4,503 s each on 4 vCPUs (AMD EPYC, Intel Xeon).", "r²SCAN relaxation, 128 runs (160 atoms): 120 to 863 s each on 16 vCPUs (AMD EPYC, Intel Xeon).", "HSE06 single point, 4 runs (160 atoms): 440 to 1,287 s each on 16 vCPUs (AMD EPYC, Intel Xeon)."]}